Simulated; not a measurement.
{"formula": "LiMn3Al2O6(OH)6", "space_group": "C2/m", "property": "relaxed structure and formation energy", "method": {"name": "r²SCAN+U+rVV10 (U = 1.7 eV on Mn)", "program": "dft", "known_error": "On oxides and halides with a U in our tests, it missed measured formation enthalpies by 0.03 eV per atom and volumes by 2% on average. Its competing phases and elements may have used any of our builds. Put on one zero, their energies agreed within 0.13 meV per atom in nine of ten, but about one magnetic run in fifty ended in another state."}, "notes": ["A learned potential took the relaxation's first steps, and DFT finished it. No distortion of lower symmetry was looked for, except any that an order of spins or orbitals brings, so the crystal may be unstable against one.", "The hull is built from a list of measured and predicted phases of these elements, in the same method. Most of those were relaxed by a learned potential and then loosely by DFT, which in a few left the potential's cell as it was.", "The energies of the metals with a U, and of O₂, F₂ and Cl₂, each have a shift that is fitted to measured formation enthalpies.", "The formation energy leaves out zero-point energy, which matters with so much hydrogen.", "A label such as Mn1 counts that element's sites, in the structure's order.", "Our list of phases has no other structure of this formula, so none was compared.", "The relaxed crystal is itself among the listed phases, one from the Materials Project.", "In our tests on oxides, the gap in r²SCAN with a U missed measured ones by 0.5 eV on average, and was about as often too wide as too narrow.", "r²SCAN+U+rVV10 can choose the wrong magnetic order, or give one to a crystal that really has none."], "caution": "Some of these results are doubtful; see the notes after them.", "values": {"formation_energy_eV_per_atom": -1.98, "energy_above_hull_meV_per_atom": 0, "band_gap_eV": 1.23, "density_g_per_cm3": 3.39, "volume_Å3_per_atom": 8.64, "magnetic_order": "antiferromagnetic", "kind_of_order_is_decided_in_this_method": true, "net_moment_μB_per_formula_unit": 0.0, "dimensions_of_bonding": 2, "is_polar": false, "nearest_neighbours_Å": {"O–H": 0.97, "Al–O": 1.88, "Mn–O": 1.88, "Li–O": 2.06}, "neighbours": {"Li": "6 O (4 at 2.06 and 2 at 2.09 Å) [LiO₆ octahedron, angles 80 to 100°]", "Mn1": "6 O (4 at 1.95 and 2 at 2.14 Å) [MnO₆ octahedron, angles 81 to 99°]", "Mn2": "6 O (2 at 1.88, 2 at 1.92 and 2 at 1.93 Å) [MnO₆ octahedron, angles 80 to 98°]", "Al": "6 O (2 at 1.88, 2 at 1.89 and 2 at 1.90 Å) [AlO₆ octahedron, angles 79 to 96°]", "O1": "1 H at 1.74 Å (bonded to another atom) and 3 Mn (2 at 1.88 and 1 at 2.14 Å, the nearest two 99° apart)", "O2 and O4": "1 H at 0.97 Å, 2 Al at 1.88 to 1.90 Å and 1 Li at 2.06 to 2.09 Å", "O3": "1 H at 1.81 Å (bonded to another atom) and 3 Mn (1 at 1.92, 1 at 1.93 and 1 at 1.95 Å)", "H1": "1 O at 0.97 Å, facing 1 O at 1.74 Å (O–H···O 179°)", "H2": "1 O at 0.97 Å, facing 1 O at 1.81 Å (O–H···O 179°)"}, "shortest_distances_of_other_pairs_Å": {"Mn–Mn": 2.85, "Li–Al": 2.88, "Al–Al": 2.89}, "lowest_mixture_of_other_formulas": [{"formula": "Al(OH)3", "space_group": "P2_12_12_1", "share_of_atoms": 0.467, "formation_energy_eV_per_atom": -1.949, "structure_is_from": "the Materials Project"}, {"formula": "Li5Mn7O16", "space_group": "Pnnm", "share_of_atoms": 0.233, "formation_energy_eV_per_atom": -2.073, "structure_is_from": "the Materials Project"}, {"formula": "MnO(OH)", "space_group": "P2_1/c", "share_of_atoms": 0.133, "formation_energy_eV_per_atom": -1.694, "structure_is_from": "the Materials Project"}, {"formula": "MnO2", "space_group": "P4_2/mnm", "share_of_atoms": 0.1, "formation_energy_eV_per_atom": -1.849, "structure_is_from": "the Materials Project"}, {"formula": "AlO(OH)", "space_group": "Pnma", "share_of_atoms": 0.067, "formation_energy_eV_per_atom": -2.577, "structure_is_from": "the Materials Project"}], "energy_above_that_mixture_meV_per_atom": -4}, "structure": {"cell": {"a": 5.1, "b": 8.65, "c": 9.555, "beta": 100.19}, "sites": [["Li", "2a", 0, 0, 0], ["Mn", "2d", 0, 0.5, 0.5], ["Mn", "4h", 0, 0.1649, 0.5], ["Al", "4g", 0, 0.3329, 0], ["O", "4i", 0.1682, 0, 0.6093], ["O", "4i", 0.3275, 0, 0.8964], ["O", "8j", 0.2051, 0.331, 0.6002], ["O", "8j", 0.2156, 0.1803, 0.1042], ["H", "4i", 0.2686, 0, 0.7936], ["H", "8j", 0.2419, 0.1748, 0.2074]], "relaxed_in": "r²SCAN+U+rVV10 (U = 1.7 eV on Mn)", "before_relaxation": {"source": "a calculated one from the Materials Project", "space_group": "C2/m", "cell": {"a": 5.185, "b": 8.828, "c": 9.7, "beta": 100.75}, "sites": [["Li", "2a", 0, 0, 0], ["Mn", "2d", 0, 0.5, 0.5], ["Mn", "4h", 0, 0.1648, 0.5], ["Al", "4g", 0, 0.3332, 0], ["O", "4i", 0.1739, 0, 0.6088], ["O", "4i", 0.3297, 0, 0.8958], ["O", "8j", 0.2058, 0.3317, 0.6011], ["O", "8j", 0.2178, 0.1814, 0.1038], ["H", "4i", 0.275, 0, 0.7931], ["H", "8j", 0.2444, 0.1744, 0.2066]]}}, "notes_on_the_results": {"notes": ["Through its 6 O, Li shares edges with 6 Al. Through its 6 O, each Mn shares edges with 6 Mn. Through its 6 O, Al shares edges with 3 Li and 3 Al.", "The strongest bonds, judged by their lengths, form layers, and the shortest contact between those is O–H at 1.74 Å. Between atoms other than H it is O–O at 2.72 Å.", "The formation energy is relative to bcc Li, Mn's fitted energy, fcc Al, O₂'s fitted energy and H₂ molecules.", "The Al(OH)₃ in the mixture lies 12 meV per atom below a measured form, which is in space group P2_1/c (COD 1200016).", "Occupations of the d shells' natural orbitals, out of 1 for each spin, with U = 1.7 eV on Mn: Mn1, majority 1.00, 0.99 × 2, 0.98, 0.47 and minority 0.24, 0.18, 0.07, 0.06 × 2; Mn2, majority 0.99 × 3, 0.50, 0.49 and minority 0.33, 0.32, 0.13, 0.12, 0.11.", "The electrons with a U may settle in several states, and this is the lowest that a search found in this cell.", "Whether the band gap is direct is left open, since the calculated cell, of 48 atoms, is nearly 6 copies of a smaller one, whose bands it folds together."]}, "run_times": {"relaxation_and_ground_state": ["The learned potential PET-OMat, first guess at the structure, which DFT may not use (24 atoms): 10 s on 4 vCPUs (AMD EPYC).", "r²SCAN+U+rVV10 single point, 19 runs (spin-polarised): from 6 s (48 atoms, 12 k-points, light settings) to 26 s (48 atoms, 24 k-points, light settings) on 16 vCPUs, summing to 3.3 min.", "r²SCAN+U+rVV10 search for the lowest filling of the orbitals (24 atoms, 12 k-points, spin-polarised, light settings): 41 s on 4 vCPUs (Intel Xeon).", "r²SCAN+U+rVV10 search for the lowest filling of the orbitals (48 atoms, 9 k-points, spin-polarised, light settings): 18 s on 16 vCPUs (AMD EPYC).", "r²SCAN+U+rVV10 relaxation, 8 runs (spin-polarised): from 13 s (24 atoms, 240 k-points, 2 steps) to 70 s (24 atoms, 42 k-points, 10 steps) on 16 vCPUs, summing to 5.8 min.", "r²SCAN+U+rVV10 single point with band energies, 2 runs (48 atoms, 120 k-points, spin-polarised): 55 s (bands at 46 k-points) and 57 s (bands at 63 k-points) on 16 vCPUs (AMD EPYC).", "Together these used 3.1 vCPU-hours."]}}